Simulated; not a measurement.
{"formula": "CuSiO3·H2O", "space_group": "R-3", "property": "relaxed structure and ground state", "method": {"name": "r²SCAN+D4", "program": "dft", "in_general": "The crystal is relaxed with density functional theory in a plane-wave PAW code, using r²SCAN+D4, with spin. That is r²SCAN, a meta-GGA functional, with the D4 correction for dispersion forces. DFT starts from a learned potential's guess (PET-MAD or PET-OMat) where that lies near the starting structure, and from the starting structure too where the guess goes far. A few collinear magnetic orders are tried wherever a moment survives, and the relaxation keeps the starting symmetry unless such an order lowers it. All this is at 0 K, for perfectly ordered crystals, without zero-point energy, spin–orbit coupling or a Hubbard U. D4 adds an attraction between pairs of atoms, whose strength goes by their elements, their numbers of neighbours and their estimated charges, and a term for triples. For many elements the pairs' strength can change abruptly with the number of neighbours, which put steps of up to 40 meV per atom in the energies of their measured crystals as we scaled the cells. Such steps turned up with Be, Na, Mg, K, Ca, Cr, Mn, Fe, Co, Ni, Rb, Sr, Tc, Ru, Pd, In, Sn, Cs, Ba, Eu, Re, Os, Tl and Pb, though seldom with some of them. Smaller ones, of up to about 7 meV per atom, also turned up with some of the other elements, most often Mo and W."}, "values": {"volume_Å3_per_atom": 9.83, "density_g_per_cm3": 3.33, "formation_energy_eV_per_atom": -1.715, "band_gap_eV": 1.85, "least_direct_gap_eV": 1.85, "magnetic_order": "antiferromagnetic", "net_spin_moment_μB_per_formula_unit": 0.0, "largest_atomic_spin_moment_μB": 0.7}, "structure": {"cell": {"a": 14.538, "c": 7.733}, "sites": [["Cu", "18f", 0.003, 0.4058, 0.4355], ["H", "18f", 0.0279, 0.152, 0.9552], ["H", "18f", 0.0618, 0.8872, 0.1916], ["Si", "18f", 0.0416, 0.8244, 0.5414], ["O", "18f", 0.0194, 0.7192, 0.4355], ["O", "18f", 0.0446, 0.8628, 0.0725], ["O", "18f", 0.066, 0.5582, 0.3825], ["O", "18f", 0.0715, 0.1804, 0.4157]], "relaxed_in": "r²SCAN+D4", "starting_structure": "a measured one from the Crystallography Open Database", "before_relaxation": {"space_group": "R-3", "cell": {"a": 14.566, "c": 7.778}, "sites": [["Cu", "18f", 0.0039, 0.4065, 0.437], ["H", "18f", 0.04, 0.146, 0.941], ["H", "18f", 0.053, 0.891, 0.18], ["Si", "18f", 0.0418, 0.8244, 0.5413], ["O", "18f", 0.0188, 0.7193, 0.4359], ["O", "18f", 0.0398, 0.8578, 0.0785], ["O", "18f", 0.0656, 0.5588, 0.3806], ["O", "18f", 0.0715, 0.1809, 0.4173]]}}, "measured": ["Measured at an unlisted temperature: a = 14.566 Å and c = 7.778 Å (Ribbe et al., American Mineralogist 62, 807, 1977; COD 9000576). The relaxed volume is 1.0% smaller. In the measured cell, the relaxed fractional coordinates put every atom but H within 0.09 Å of its measured place, and every H within 0.26 Å. A measured place of H is often rough, above all where it was found with X-rays, which hardly see H and put it too near the atom that it is bonded to."], "notes_on_the_results": {"notes": ["Relaxed CuSiO₃·H₂O: space group R-3, 48 atoms in the primitive cell, 9.83 Å³ per atom, 3.33 g/cm³", "Neighbours: Cu has 5 O (4 at 1.94 to 1.97 and 1 at 2.47 Å) [1 more O at 2.74 Å]. H1 has 1 O at 0.99 Å, and faces 1 O at 1.69 Å (O–H···O 160°). H2 has 1 O at 0.97 Å, and faces 1 O at 1.85 Å (O–H···O 172°). Si has 4 O (1 at 1.61, 1 at 1.62 and 2 at 1.65 Å) [SiO₄ tetrahedron, angles 106 to 113°]. O1 and O3 have 1 Si at 1.61 to 1.62 Å and 2 Cu at 1.94 to 1.97 Å. O2 has 2 H at 0.97 and 0.99 Å (110° apart) and 1 Cu at 2.47 Å. O4 has 2 Si at 1.65 Å (129° apart). The shortest Cu–Cu distance is 2.96 Å, Si–Si 2.97 Å and Cu–Si 3.08 Å.", "DFT ends in this structure both from the starting structure and from a learned potential's guess.", "Formation energy: −1.715 eV per atom, from fcc Cu (space group Fm-3m), H₂ molecules, Si (space group Fd-3m) and O₂ molecules.", "Magnetism: antiferromagnetic, with no net moment. Spins are opposed in all of the Cu–Cu pairs at 2.96 Å and in all at 3.14 Å. The spins form (001) layers 1.0 to 1.6 Å apart, two up and two down. The moments within atomic spheres, whose radii are about 0.4 of each atom's shortest bond and so grow with it, are Cu ±0.70 μB.", "This is the lowest state found from 14 collinear starts. On the structure relaxed from parallel spins, rougher runs with fewer k-points give the states these energies in meV per Cu, by the share of Cu–Cu pairs that are opposed: this order (all at 2.95 Å and all at 3.14 Å), −8.5; none at 2.95 Å and all at 3.14 Å, −8.3; all at 2.95 Å and 2/3 at 3.14 Å, −5.8; 2/3 at 2.95 Å and 2/3 at 3.14 Å, −5.5; parallel, 0. With each relaxed and with the full k-points, this state lies 9.4 meV per Cu below parallel spins. The list leaves out further states, from −5.2 up.", "Band gap (r²SCAN+D4): 1.85 eV, direct. That is in the zone of the magnetic cell, which is twice as large as the crystal's primitive cell and folds its bands."]}, "run_times": {"this_calculation": ["The learned potential PET-MAD, first guess at the structure, which DFT may not use (48 atoms): 19 s on 4 vCPUs (Intel Xeon).", "r²SCAN+D4 single point, 16 runs (spin-polarised): from 6 s (48 atoms, 3×3×3 k-mesh) to 30 s (96 atoms, 2×2×2 k-mesh, light settings) on 16 vCPUs, summing to 4.8 min.", "r²SCAN+D4 single point (48 atoms, 3×3×3 k-mesh, light settings): 16 s on 4 vCPUs (Intel Xeon).", "r²SCAN+D4 relaxation, 7 runs (spin-polarised): from 20 s (48 atoms, 3×3×3 k-mesh, 7 steps) to 64 s (48 atoms, 3×3×3 k-mesh, 6 steps) on 16 vCPUs, summing to 4.0 min.", "r²SCAN+D4 single point with band energies, 2 runs (96 atoms, 54 k-points, spin-polarised): 1.8 min (bands at 25 k-points) and 3.1 min (bands at 39 k-points) on 16 vCPUs.", "Together these used 3.7 vCPU-hours."]}}